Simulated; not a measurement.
{"formula": "Co4MnSe8", "space_group": "F-43m", "property": "plasma frequency and Fermi velocity", "method": {"name": "r²SCAN", "program": "The DFT code and BoltzTraP2 26.3.1", "known_error": "In our tests on 28 metals, its plasma frequencies missed the measured ones by 13% in the median and were mostly too high, most of all in the magnets Fe and FeSn, at 1.7 and 2.6 times the measured."}, "notes": ["BoltzTraP2 interpolated the bands from 220 irreducible k-points. The sums over the Fermi surface are at 300 K, without spin–orbit coupling. The plasma frequency is Drude's, unscreened. All electrons are taken to have one mean free path λ, which isn't calculated. Correlations that make electrons heavier are left out.", "These are the figures of the magnetic order that is given, and can change much with that order.", "The remaining notes are on the crystal's structure and ground state.", "Without a U, r²SCAN can turn an insulating sulfide or selenide with moments into a metal, as r²SCAN did GaV₄S₈ in our tests, though most such metals had no gap in HSE06 either.", "r²SCAN can give a metal moments that are too large, or that the real one lacks, and can choose the wrong order."], "caution": "The crystal's structure or ground state is in some doubt; see the notes after the results.", "values": {"plasma_frequency_eV": 1.23, "rms_fermi_velocity_1e5_m_per_s": 2.54, "resistivity_times_mean_free_path_1e-16_ohm_m2": 99.7, "spin_polarisation_of_current_percent": 100}, "structure": {"cell": {"a": 10.031}, "sites": [["Co", "16e", 0.3785, 0.3785, 0.3785], ["Mn", "4a", 0, 0, 0], ["Se", "16e", 0.138, 0.138, 0.138], ["Se", "16e", 0.6117, 0.6117, 0.6117]], "relaxed_in": "r²SCAN", "starting_structure": "a calculated one from the Alexandria database"}, "ground_state": {"method": "r²SCAN", "program": "dft", "energy_above_hull_meV_per_atom": 42, "magnetic_order": "ferromagnetic"}, "notes_on_the_results": {"notes": ["The mean plasma frequency is 1.23 eV for the majority spin and 0.00 eV for the minority spin, which add in squares. In these sums the two spins have 0.18 and 0.00 states per eV and atom. With one relaxation time, the current's spin polarisation is 100%, in favour of the majority spin.", "The remaining notes are on the crystal's structure and ground state.", "The Mn ions lie on a symmetry axis and, by a rough count from the net moment, may have their d level partly filled. Uniform strains that split it led to no clearly lower state, but no run started from a Jahn–Teller distortion that alternates from ion to ion. So r²SCAN could have missed a gap that needs such a distortion, or an order of the orbitals or charges."]}, "run_times": {"this_property": ["r²SCAN single point with band energies, 7 runs (13 atoms, 432 k-points, spin-polarised): from 18 s (bands at 20 k-points) to 1.8 min (bands at 320 k-points) on 16 vCPUs (AMD EPYC), summing to 7.1 min.", "BoltzTraP2, band interpolation and Boltzmann transport, 4 runs (13 atoms): from 5 s (9 bands, 20 irreducible k-points) to 6 s (10 bands, 220 irreducible k-points) on 4 vCPUs (AMD EPYC), summing to 22 s.", "Together these used 1.9 vCPU-hours."]}}